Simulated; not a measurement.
{"formula": "TiO2", "space_group": "I4_1/amd", "property": "relaxed structure and ground state", "method": {"name": "r²SCAN+D3", "program": "dft", "in_general": "The crystal is relaxed with density functional theory in a plane-wave PAW code, using r²SCAN+D3, with spin. That is r²SCAN, a meta-GGA functional, with the D3(BJ) correction for dispersion forces. DFT starts from a learned potential's guess (PET-MAD or PET-OMat) where that lies near the starting structure, and from the starting structure too where the guess goes far. A few collinear magnetic orders are tried wherever a moment survives, and the relaxation keeps the starting symmetry unless such an order lowers it. All this is at 0 K, for perfectly ordered crystals, without zero-point energy, spin–orbit coupling or a Hubbard U. D3 adds an attraction between pairs of atoms, whose strength goes by their elements and their numbers of neighbours. It is used with Becke–Johnson damping and without its three-body term. D4 has one, but its pair terms differ too, since they depend on charges and have other fitted numbers. In the binding between layers, chains or molecules, that difference outweighed the triples in about half of 38 crystals that we compared. For some elements the pairs' strength can change abruptly with the number of neighbours, which put steps of up to 75 meV per atom in the energies of their measured crystals as we scaled the cells. Such steps turned up with Cr, Mn, Fe, Co, Ni, Ge, Mo, Tc, Ru, Pd, In, Sn, W, Re, Tl and Pb, though seldom with some of them."}, "structure": {"origin_choice": 2, "cell": {"a": 3.773, "c": 9.531}, "sites": [["Ti", "4a", 0, 0.75, 0.125], ["O", "8e", 0, 0.25, 0.0829]], "relaxed_in": "r²SCAN+D3", "starting_structure": "a measured one from the Crystallography Open Database", "before_relaxation": {"space_group": "I4_1/amd", "origin_choice": 2, "cell": {"a": 3.785, "c": 9.52}, "sites": [["Ti", "4a", 0, 0.75, 0.125], ["O", "8e", 0, 0.25, 0.0852]]}}, "values": {"volume_Å3_per_atom": 11.31, "density_g_per_cm3": 3.91, "formation_energy_eV_per_atom": -3.335, "band_gap_eV": 2.52, "least_direct_gap_eV": 2.88, "magnetic_order": "none"}, "measured": ["Measured at 298 K: a = 3.785 Å and c = 9.520 Å (Rezaee et al., CrystEngComm, 2011; COD 7206075). The relaxed volume is 0.5% smaller. In the measured cell, the relaxed fractional coordinates put every atom within 0.03 Å of its measured place."], "notes_on_the_results": {"notes": ["Relaxed TiO₂: space group I4_1/amd, 6 atoms in the primitive cell, 11.31 Å³ per atom, 3.91 g/cm³", "Neighbours: Ti has 6 O (4 at 1.93 and 2 at 1.98 Å) [TiO₆ octahedron, angles 78 to 102°]. O has 3 Ti (2 at 1.93 and 1 at 1.98 Å). The shortest Ti–Ti distance is 3.04 Å.", "Formation energy: −3.335 eV per atom, from ω-Ti (space group P6/mmm; r²SCAN+D3 puts this form 22 meV per atom lower than hcp Ti) and O₂ molecules.", "Magnetism: no moments survive from a start with parallel spins.", "Band gap (r²SCAN+D3): 2.52 eV, indirect, from a point near k = (0.44, 0.44, 0) to Γ. The least direct gap is 2.88 eV, at a point near k = (0, 0, 0.56). Here k is in the reciprocal axes of the conventional cell."]}, "run_times": {"this_calculation": ["r²SCAN+D3 single point, 2 runs (6 atoms): 4 s (147 k-points, spin-polarised) and 4 s (576 k-points) on 4 vCPUs (AMD EPYC).", "r²SCAN+D3 relaxation (6 atoms, 147 k-points, 5 steps): 6 s on 4 vCPUs (AMD EPYC).", "r²SCAN+D3 single point with band energies, 2 runs (6 atoms, 147 k-points): 3 s (bands at 16 k-points) and 6 s (bands at 100 k-points) on 4 vCPUs (AMD EPYC).", "s-dftd3, D3 dispersion energies at several volumes (6 atoms): 1 s on 4 vCPUs (AMD EPYC).", "Together these used 96 vCPU-seconds."]}}